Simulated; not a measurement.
{"conductor": "MoP (WC type)", "space_group": "P-6m2 (187)", "shape": "a free-standing (11-20) film", "atoms_in_the_bare_cut's_repeat": "Mo7P7", "cover_on_the_upper_face": "H", "nominal_thickness_nm_at_r²SCAN's_lattice": 1.13, "series": ["The (11-20) films of MoP (WC type), with H on the upper face", "Covers on the 1.13 nm (11-20) film of MoP (WC type)"], "about": "The ballistic conductance counts the channels that are open along the current, with the atoms at rest. It's the most that this perfect periodic structure could pass, with ideal contacts, and isn't a resistivity: a real line conducts far less once it's longer than a mean free path, and roughness can scatter its surface's states most.", "method": "Plane-wave PAW DFT in VASP, in r²SCAN, PBEsol and RPBE, at 450 eV, with the datasets H, P and Mo_pv, about 13 Å of vacuum and no dipole correction. The structure is r²SCAN's, and in PBEsol and RPBE it's scaled evenly to that method's own bulk volume, without being relaxed again. The self-consistent run, which gives the work function, has a Gaussian smearing of 0.06 eV, and k-points that span 60 Å or more. In its fixed potential we took the bands and their slopes at 135 k-points in r²SCAN. Our own script then continued each level linearly across its cell of that mesh, found the chemical potential at 300 K, and averaged the number of open channels over the electrons' energies. The bulk's values are calculated likewise, along the same direction. The nominal thickness is that of a layer that holds the conductor's atoms at the bulk's mean volume for an atom. The adsorption energy is over the bare film and half of a molecule of H2, at 0 K and with no zero-point energy, so a negative one binds. 1 fΩ m² is 10⁻¹⁵ Ω m², and one quantum is 77.5 µS.", "structure_found_by": "It's a flat cut through the crystal. It keeps r²SCAN's bulk lattice along its plane, in the shortest repeat. PBEsol relaxed all its atoms, both as cut and from a shaken start with no symmetry. The shaken one ended no lower, to within 6 meV, so r²SCAN then relaxed the other. Longer repeats and other packings weren't searched, so it needn't be the lowest form, and a real film might reconstruct or break up. One H atom in each repeat was then set on the upper face at 6 places in turn, and the whole film was shaken and relaxed in PBEsol. Those ended up to 0.39 eV apart, and r²SCAN relaxed the lowest, in any symmetry that it nearly had and that cost it no energy. It did the same for the next that was over 0.02 eV higher, and this is the lower of the two. Other coverages, other orders and starts beneath the face weren't tried. The cover has one atom in each repeat of the bare film, or 5.6 per nm². It's perfectly ordered, so it changes the bands but scatters nothing. Its atoms lie 3.2 Å apart, in rows that are 5.6 Å apart and run at 0° to [0001] and 90° to [1-100]. r²SCAN's relaxation has 0.1 eV of smearing, and k-points that span 40 Å or more. With those it also tried a start with parallel moments and one with mixed signs. The cell is 0.047 eV lower with moments, so it was relaxed again with them, and the other methods start from those. Each method's final run also started from larger moments, whose state is taken, with no further relaxation, if it's over 3 meV lower. Another magnetic order may be lower still. The bare film, with which it's compared, is magnetic.", "tests": "Our sums gave free electrons' exact conductance within 1% in one, two and three dimensions, but they can miscount at a node or a small gap, usually upwards, unless the mesh there is very fine. Several metals' bulk conductances are within about 1% of those that a second code, our DFT code, gave by another method, and CoSi's and CuAl2's within 3%. A finer mesh moved most tested bulks' by at most about 1%. In seven films, of Cu, Ru, Mo, NiAl, MoP, CoSi and NbAs, a cutoff of 600 eV, 5 Å more vacuum, denser k-points or a finer mesh for the bands moved r²SCAN's conductance by at most 1.1%, its excess energy by 0.4% and its work function by 0.03 eV (0.7%). ", "lab_check": "The conductance hasn't been checked against measurements. The work functions missed our check, on 24 clean faces of ten elements, in films of 1.5 nm or more, against Derry, Kern and Worth's recommended values (as arXiv:1902.07811 quotes them). On average r²SCAN's were 0.28 eV (5.9%) off, PBEsol's 0.20 eV (4.2%) and RPBE's 0.41 eV (8.7%), mostly too low, where our mark was 5%. Their changes between faces were 38 to 43% off, against a mark of 35%, though about 89% had the right sign.", "doubts": ["Some of these results are doubtful; see the notes after them."], "results": {"r²SCAN": {"ballistic_conductance_along": {"[0001]": {"in_quanta_of_2e2_over_h_per_nm_of_width": 6.13, "per_area_of_the_cross_section_per_fOhm_m2": 0.419, "the_bulk's_per_fOhm_m2": 0.734, "over_the_bulk's": 0.571, "over_the_bare_film's": 0.907, "quanta_with_the_chemical_potential_shifted_by_eV": {"-0.2": 7.17, "-0.1": 6.74, "+0.1": 6.62, "+0.2": 7.44}, "percent_in_the_up_spin": 56, "conductivity_over_the_bulk's_if_all_states_had_one_lifetime": 0.328}, "[1-100]": {"in_quanta_of_2e2_over_h_per_nm_of_width": 3.65, "per_area_of_the_cross_section_per_fOhm_m2": 0.25, "the_bulk's_per_fOhm_m2": 0.593, "over_the_bulk's": 0.421, "over_the_bare_film's": 0.84, "quanta_with_the_chemical_potential_shifted_by_eV": {"-0.2": 4.59, "-0.1": 4.24, "+0.1": 3.59, "+0.2": 3.41}, "percent_in_the_up_spin": 51, "conductivity_over_the_bulk's_if_all_states_had_one_lifetime": 0.199}}, "density_of_states_at_the_chemical_potential_per_eV_and_atom_of_the_conductor": 0.372, "the_bulk's_density_of_states": 0.369, "mean_of_the_two_faces'_work_functions_eV": 4.71, "adsorption_energy_eV_per_atom": -0.61, "moments_in_the_atoms'_spheres_muB": {"least": -0.03, "most": 1.42, "sum": 2.14}}, "PBEsol": {"lengths_scaled_by": 0.993, "ballistic_conductance_along": {"[0001]": {"in_quanta_of_2e2_over_h_per_nm_of_width": 7.36, "per_area_of_the_cross_section_per_fOhm_m2": 0.507, "the_bulk's_per_fOhm_m2": 0.758, "over_the_bulk's": 0.669, "over_the_bare_film's": 1.14, "quanta_with_the_chemical_potential_shifted_by_eV": {"-0.2": 6.54, "-0.1": 6.61, "+0.1": 8.05, "+0.2": 6.65}, "percent_in_the_up_spin": 54, "conductivity_over_the_bulk's_if_all_states_had_one_lifetime": 0.259}, "[1-100]": {"in_quanta_of_2e2_over_h_per_nm_of_width": 3.75, "per_area_of_the_cross_section_per_fOhm_m2": 0.258, "the_bulk's_per_fOhm_m2": 0.62, "over_the_bulk's": 0.416, "over_the_bare_film's": 1.14, "quanta_with_the_chemical_potential_shifted_by_eV": {"-0.2": 3.79, "-0.1": 3.19, "+0.1": 3.99, "+0.2": 3.79}, "percent_in_the_up_spin": 57, "conductivity_over_the_bulk's_if_all_states_had_one_lifetime": 0.106}}, "density_of_states_at_the_chemical_potential_per_eV_and_atom_of_the_conductor": 0.873, "the_bulk's_density_of_states": 0.384, "mean_of_the_two_faces'_work_functions_eV": 4.76, "adsorption_energy_eV_per_atom": -0.74, "moments_in_the_atoms'_spheres_muB": {"least": 0.0, "most": 0.21, "sum": 0.41}}, "RPBE": {"lengths_scaled_by": 1.0061, "ballistic_conductance_along": {"[0001]": {"in_quanta_of_2e2_over_h_per_nm_of_width": 6.94, "per_area_of_the_cross_section_per_fOhm_m2": 0.472, "the_bulk's_per_fOhm_m2": 0.737, "over_the_bulk's": 0.64, "over_the_bare_film's": 1.16, "quanta_with_the_chemical_potential_shifted_by_eV": {"-0.2": 6.71, "-0.1": 6.36, "+0.1": 7.23, "+0.2": 6.94}, "percent_in_the_up_spin": 58, "conductivity_over_the_bulk's_if_all_states_had_one_lifetime": 0.273}, "[1-100]": {"in_quanta_of_2e2_over_h_per_nm_of_width": 3.4, "per_area_of_the_cross_section_per_fOhm_m2": 0.231, "the_bulk's_per_fOhm_m2": 0.597, "over_the_bulk's": 0.387, "over_the_bare_film's": 1.06, "quanta_with_the_chemical_potential_shifted_by_eV": {"-0.2": 3.86, "-0.1": 3.58, "+0.1": 3.7, "+0.2": 3.61}, "percent_in_the_up_spin": 57, "conductivity_over_the_bulk's_if_all_states_had_one_lifetime": 0.107}}, "density_of_states_at_the_chemical_potential_per_eV_and_atom_of_the_conductor": 0.742, "the_bulk's_density_of_states": 0.408, "mean_of_the_two_faces'_work_functions_eV": 4.59, "adsorption_energy_eV_per_atom": -0.44, "moments_in_the_atoms'_spheres_muB": {"least": -0.01, "most": 0.36, "sum": 0.74}}, "PBEsol+SOC": {"no_result": "It's magnetic in PBEsol, and we added spin–orbit coupling only where there are no moments."}}, "agreement_on_the_conductance_per_area": {"[0001]": {"range_across_methods_as_percent_of_their_mean": 19, "it_is": "below the bulk's in every method"}, "[1-100]": {"range_across_methods_as_percent_of_their_mean": 11, "it_is": "below the bulk's in every method"}}, "inside_the_film": {"about": "In r²SCAN. The shares of the conductance along [0001] weigh each state by its projections on the atoms' spheres, which favour d orbitals.", "layers": 7, "spacings_of_the_top_layers_in_the_bulk_and_here_A": [[1.618, 1.607], [1.618, 1.598], [1.618, 1.628]], "the_cover": {"atoms_per_nm2": 5.6, "height_over_the_conductor's_highest_atom_A": 0.75, "bonds_within_1.25_times_its_shortest_A": {"Mo": [1.96, 1.96]}, "percent_of_the_conductance": 0.2}, "percent_of_the_conductance_by_layer_from_the_top": [["MoP", 19.6], ["MoP", 12.1], ["MoP", 13.7], ["MoP", 14.2], ["MoP", 11.2], ["MoP", 12.2], ["MoP", 16.8]]}, "structure_in_r²SCAN": {"repeat_A": [[3.1801, 0.0, 0.0], [0.0, 5.6048, 0.0]], "currents'_directions": {"[0001]": [1.0, 0.0, 0.0], "[1-100]": [0.0, 1.0, 0.0]}, "atoms_A": [["P", 1.569, 1.937, 7.276], ["Mo", -0.021, 0.129, 7.647], ["P", 1.569, 4.593, 9.031], ["Mo", -0.021, 2.75, 9.044], ["P", 1.569, 1.812, 10.648], ["Mo", -0.021, -0.059, 10.644], ["P", 1.569, 4.633, 12.275], ["Mo", -0.021, 2.754, 12.265], ["P", 1.569, 1.813, 13.886], ["Mo", -0.021, -0.054, 13.909], ["P", 1.569, 4.595, 15.503], ["Mo", -0.021, 2.735, 15.488], ["P", 1.569, 1.91, 17.22], ["Mo", -0.021, 0.042, 16.985], ["H", 1.569, 5.052, 17.966]], "their_moments_muB": [0.01, 1.4, -0.03, 0.1, 0.0, 0.03, 0.0, 0.05, 0.0, 0.02, -0.02, 0.02, -0.01, 0.47, -0.01]}, "notes_on_the_results": {"doubts": ["It has moments in r²SCAN, unlike the bulk in these runs. r²SCAN tends to overestimate a metal's moments, so they may be too large or spurious.", "The methods differ by over half on the largest moment, which is part of their spread.", "Of the bare film. In PBEsol and RPBE the conductance changes by over half within 0.1 eV of the chemical potential, so a small error in the levels would move it much."]}, "run_times": ["r²SCAN relaxation of a bulk crystal, in VASP, 2 runs (2 atoms): 23 to 80 s each on 16 vCPUs (AMD EPYC).", "r²SCAN bands of a bulk crystal, in VASP (2 atoms): 307 s on 16 vCPUs (AMD EPYC).", "PBEsol relaxation of a bulk crystal, in VASP, 2 runs (2 atoms): 12 to 25 s each on 16 vCPUs (AMD EPYC).", "PBEsol bands of a bulk crystal, in VASP (2 atoms): 85 s on 16 vCPUs (Intel Xeon).", "RPBE relaxation of a bulk crystal, in VASP, 2 runs (2 atoms): 9 to 28 s each on 16 vCPUs (AMD EPYC).", "RPBE bands of a bulk crystal, in VASP (2 atoms): 112 s on 16 vCPUs (AMD EPYC).", "PBEsol bands with spin–orbit coupling of a bulk crystal, in VASP (2 atoms): 344 s on 16 vCPUs (AMD EPYC).", "PBEsol relaxation of a film, in VASP, 10 runs (14 to 15 atoms): 85 to 1,890 s each on 16 vCPUs (AMD EPYC, Intel Xeon).", "r²SCAN relaxation of a film, in VASP, 6 runs (14 to 15 atoms): 1,137 to 2,646 s each on 16 vCPUs (AMD EPYC, Intel Xeon).", "r²SCAN single point of a film, in VASP, 9 runs (14 to 15 atoms): 712 to 2,118 s each on 16 vCPUs (AMD EPYC, Intel Xeon).", "r²SCAN relaxation of a film, in VASP, which ended unfinished, 3 runs (14 to 15 atoms): 2,292 to 3,946 s each on 16 vCPUs (AMD EPYC).", "r²SCAN bands of a film, in VASP, 2 runs (14 to 15 atoms): 3,633 to 4,371 s each on 16 vCPUs (AMD EPYC, Intel Xeon).", "r²SCAN single point of a bulk crystal, in VASP (2 atoms): 235 s on 16 vCPUs (AMD EPYC).", "PBEsol bands of a film, in VASP, 2 runs (14 to 15 atoms): 1,809 to 2,086 s each on 16 vCPUs (AMD EPYC, Intel Xeon).", "PBEsol single point of a film, in VASP, 3 runs (14 to 15 atoms): 824 to 1,073 s each on 16 vCPUs (AMD EPYC, Intel Xeon).", "PBEsol single point of a bulk crystal, in VASP (2 atoms): 44 s on 16 vCPUs (Intel Xeon).", "RPBE bands of a film, in VASP, 2 runs (14 to 15 atoms): 1,528 to 1,895 s each on 16 vCPUs (AMD EPYC, Intel Xeon).", "RPBE single point of a film, in VASP, 3 runs (14 to 15 atoms): 680 to 2,370 s each on 16 vCPUs (AMD EPYC, Intel Xeon).", "RPBE single point of a bulk crystal, in VASP (2 atoms): 84 s on 16 vCPUs (Intel Xeon).", "PBEsol bands with spin–orbit coupling of a film, in VASP (14 atoms): 2,958 s on 16 vCPUs (AMD EPYC).", "PBEsol relaxation of a film, in VASP, which ended unfinished, 2 runs (15 atoms): 2,024 to 2,639 s each on 16 vCPUs (AMD EPYC).", "r²SCAN relaxation of a molecule, in VASP, 2 runs (2 atoms): 26 to 31 s each on 16 vCPUs (AMD EPYC).", "r²SCAN single point of a molecule, in VASP (2 atoms): 12 s on 16 vCPUs (AMD EPYC).", "PBEsol relaxation of a molecule, in VASP, 2 runs (2 atoms): 6 to 11 s each on 16 vCPUs (AMD EPYC, Intel Xeon).", "PBEsol single point of a molecule, in VASP (2 atoms): 7 s on 16 vCPUs (AMD EPYC).", "RPBE relaxation of a molecule, in VASP, 2 runs (2 atoms): 6 to 25 s each on 16 vCPUs (AMD EPYC).", "RPBE single point of a molecule, in VASP (2 atoms): 8 s on 16 vCPUs (AMD EPYC)."]}